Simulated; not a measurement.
{"material": "amorphous B₀.₆Zn₀.₄O₀.₇₉N₀.₃₄ on Si", "family": "amorphous insulators on silicon, germanium and other cubic channels", "design": {"channel": "Si", "host": "B", "guest": "Zn", "share": 0.4, "nitrogen": 0.3}, "what": "one periodic stack of amorphous B₀.₆Zn₀.₄O₀.₇₉N₀.₃₄ and Si(001), with two interfaces", "formula": "Zn30B45N29O70Si88", "method": "A stack is periodic, with two abrupt interfaces on Si(001), and has no native oxide, interlayer, hydrogen or fixed charge. The insulator has just enough extra anions to take the electrons of the faces' cut bonds. The insulator was melted and quenched between the faces by the learned potential PET-MAD, with every mass set to 25 u, under restraints that keep the channel whole, its back bonds free of anions, the anions apart and the film unpolarised. Then r²SCAN relaxed it for up to about eight steps at one k-point, with the channel's inner planes held, and lined up the two sides by the potentials at their atoms. The insulator's edges are medians over 6 cells of the glass alone, which PET-MAD quenched and r²SCAN relaxed. They are from PBE0 with 1/ε∞ of exact exchange, in one snapshot of PET-MAD's zero-point and 300 K vibrations. The channel's edges are HSE06's at r²SCAN's lattice, with the valence edge raised as spin–orbit coupling raises r²SCAN's. The code is our DFT code, but for the channel's lattice and spin–orbit shift and the glass's ε∞, which are VASP's.", "check_against_measurements": {"summary": "This method failed its check, against internal photoemission from one group on 12 channels and photoemission from seven groups on silicon. Between channels, a change in the insulator's conduction edge over the channel's valence edge was 0.68 eV off (root mean square), where 0.5 was allowed and predicting no change gives 0.70. A change of insulator was 0.69 eV off for electrons, against 0.64, and 0.87 for holes, against 0.92. Without silica, both were about twice as far off as predicting no change. Against internal photoemission, the conduction edges of insulators other than silica lay 0.5 eV too low on silicon, on average, and 0.5 eV too high on germanium. Barriers for holes were 0.7 eV too high on average, and Al₂O₃'s and HfO₂'s on silicon 0.9 to 2.3 eV too high. Nine of the alloy channels weren't compared, SiGe among them. The channel's gap, which the barrier for electrons subtracts, is unchecked, as are the density, the permittivity and the bonds.", "properties": {}}, "caveats": ["The potential feels no long-range field, and it sets where the ions near the interface end up, and so the interface's dipole. Melting eight pairs again in r²SCAN moved their mean barriers by up to 0.7 eV, and the standard errors leave that out.", "A stack has a gap if r²SCAN gives it over 0.3 eV at its one k-point. The others are averaged in, and the mean is unsound if they are the majority.", "By our own rule, a cell is partly crystallised if its cations' strongest Bragg peak is over half a perfect crystal's. Glassy ones have 0.15 to 0.4 of it, and some lie between.", "The hybrid's gaps of these glasses can miss those of real films by about 2 eV either way. Silica's is 9.9 eV against a measured 8.9 (Afanas'ev and Stesmans, 2000)."], "this_stack": {"electron_barrier_ev": 1.984, "hole_barrier_ev": 2.309, "r2scan_gap_at_one_k_point_ev": 0.74}, "mean_of_all_stacks": {"electron_barrier_ev": 1.732, "hole_barrier_ev": 2.563, "percent_with_a_gap": 60.0}, "partly_crystallised": false, "strongest_bragg_peak_of_the_cations": 0.129, "mean_atom_of_the_channel_faces": {"bonds_to_insulator_anions": 2.0, "bonds_to_insulator_cations": 0.062, "bonds_along_the_face": 0.0, "share_with_under_four_bonds": 0.062}, "largest_force_left_ev_angstrom": 0.112, "quench_ps": 14.7, "structure_from_learned_potential": {"lattice_angstrom": [[10.88, 0.0, 0.0], [0.0, 10.88, 0.0], [0.0, 0.0, 33.051]], "sites_fractional": [["Si", 0.0166, 0.0305, 0.4124], ["Si", 0.2388, 0.2188, 0.4047], ["Si", 0.9884, 0.4788, 0.4104], ["Si", 0.2745, 0.7803, 0.4058], ["Si", 0.4708, 0.9904, 0.4052], ["Si", 0.771, 0.2816, 0.415], ["Si", 0.495, 0.5183, 0.4143], ["Si", 0.7193, 0.7233, 0.4145], ["Si", 0.1305, 0.3741, 0.3698], ["Si", 0.3693, 0.1187, 0.3611], ["Si", 0.1154, 0.88, 0.3711], ["Si", 0.376, 0.6293, 0.3679], ["Si", 0.617, 0.3782, 0.3747], ["Si", 0.8711, 0.1332, 0.3725], ["Si", 0.6286, 0.8772, 0.3729], ["Si", 0.8726, 0.6247, 0.3736], ["Si", 0.0, 0.2505, 0.3295], ["Si", 0.2408, 0.9914, 0.326], ["Si", 0.996, 0.7484, 0.3308], ["Si", 0.2505, 0.5017, 0.3289], ["Si", 0.5032, 0.2535, 0.3292], ["Si", 0.7517, 0.0026, 0.331], ["Si", 0.5044, 0.7549, 0.329], ["Si", 0.7462, 0.4991, 0.3312], ["Si", 0.125, 0.125, 0.288], ["Si", 0.375, 0.375, 0.288], ["Si", 0.125, 0.625, 0.288], ["Si", 0.375, 0.875, 0.288], ["Si", 0.625, 0.125, 0.288], ["Si", 0.875, 0.375, 0.288], ["Si", 0.625, 0.625, 0.288], ["Si", 0.875, 0.875, 0.288], ["Si", 0.0, 0.0, 0.2469], ["Si", 0.25, 0.25, 0.2469], ["Si", 0.0, 0.5, 0.2469], ["Si", 0.25, 0.75, 0.2469], ["Si", 0.5, 0.0, 0.2469], ["Si", 0.75, 0.25, 0.2469], ["Si", 0.5, 0.5, 0.2469], ["Si", 0.75, 0.75, 0.2469], ["Si", 0.125, 0.375, 0.2057], ["Si", 0.375, 0.125, 0.2057], ["Si", 0.125, 0.875, 0.2057], ["Si", 0.375, 0.625, 0.2057], ["Si", 0.625, 0.375, 0.2057], ["Si", 0.875, 0.125, 0.2057], ["Si", 0.625, 0.875, 0.2057], ["Si", 0.875, 0.625, 0.2057], ["Si", 0.0, 0.25, 0.1646], ["Si", 0.25, 0.0, 0.1646], ["Si", 0.0, 0.75, 0.1646], ["Si", 0.25, 0.5, 0.1646], ["Si", 0.5, 0.25, 0.1646], ["Si", 0.75, 0.0, 0.1646], ["Si", 0.5, 0.75, 0.1646], ["Si", 0.75, 0.5, 0.1646], ["Si", 0.125, 0.125, 0.1234], ["Si", 0.375, 0.375, 0.1234], ["Si", 0.125, 0.625, 0.1234], ["Si", 0.375, 0.875, 0.1234], ["Si", 0.625, 0.125, 0.1234], ["Si", 0.875, 0.375, 0.1234], ["Si", 0.625, 0.625, 0.1234], ["Si", 0.875, 0.875, 0.1234], ["Si", 0.9899, 0.0097, 0.0846], ["Si", 0.2586, 0.2449, 0.0824], ["Si", 0.0076, 0.4964, 0.0824], ["Si", 0.2531, 0.7491, 0.0838], ["Si", 0.5035, 0.0035, 0.0794], ["Si", 0.7494, 0.2464, 0.0796], ["Si", 0.5033, 0.5025, 0.0797], ["Si", 0.7569, 0.7431, 0.0808], ["Si", 0.1345, 0.37, 0.0417], ["Si", 0.3825, 0.1339, 0.0364], ["Si", 0.1231, 0.8832, 0.0515], ["Si", 0.3836, 0.6453, 0.0384], ["Si", 0.6324, 0.3788, 0.0376], ["Si", 0.8851, 0.1305, 0.0362], ["Si", 0.639, 0.8779, 0.0402], ["Si", 0.8917, 0.6193, 0.0391], ["Si", 0.0314, 0.2453, 0.9933], ["Si", 0.2235, 0.0126, 0.0081], ["Si", 0.0075, 0.7734, 0.0056], ["Si", 0.2858, 0.4821, 0.0099], ["Si", 0.481, 0.2929, 0.9929], ["Si", 0.7927, 0.9689, 0.9982], ["Si", 0.5264, 0.7558, 0.9958], ["Si", 0.8074, 0.4586, 0.0], ["O", 0.5339, 0.3545, 0.8216], ["O", 0.8746, 0.6206, 0.7656], ["O", 0.2093, 0.3941, 0.4818], ["O", 0.2286, 0.7232, 0.4509], ["O", 0.2983, 0.8565, 0.8458], ["Zn", 0.7861, 0.1211, 0.7111], ["O", 0.3747, 0.5391, 0.7751], ["Zn", 0.2561, 0.0869, 0.7596], ["O", 0.4273, 0.9365, 0.6561], ["O", 0.372, 0.0024, 0.9195], ["B", 0.4947, 0.8317, 0.6617], ["N", 0.4002, 0.4813, 0.4542], ["O", 0.0452, 0.4394, 0.9045], ["Zn", 0.4053, 0.574, 0.5024], ["O", 0.4904, 0.085, 0.4458], ["O", 0.4054, 0.4432, 0.6153], ["N", 0.1179, 0.783, 0.517], ["O", 0.0855, 0.2685, 0.9466], ["O", 0.1918, 0.0555, 0.7012], ["Zn", 0.209, 0.1398, 0.8711], ["B", 0.6254, 0.0281, 0.8419], ["B", 0.454, 0.8883, 0.7746], ["O", 0.9087, 0.8059, 0.8871], ["B", 0.9459, 0.759, 0.6743], ["N", 0.4787, 0.8019, 0.8069], ["O", 0.6882, 0.8879, 0.6121], ["B", 0.2286, 0.8385, 0.7629], ["B", 0.5627, 0.2485, 0.8395], ["O", 0.7075, 0.3988, 0.5425], ["B", 0.7828, 0.2904, 0.7755], ["Zn", 0.7172, 0.559, 0.5636], ["B", 0.5354, 0.82, 0.5281], ["B", 0.3944, 0.1556, 0.4638], ["B", 0.1911, 0.8037, 0.8578], ["N", 0.2732, 0.8992, 0.9745], ["B", 0.8764, 0.9904, 0.4863], ["Zn", 0.1282, 0.9163, 0.5558], ["N", 0.1324, 0.1264, 0.4277], ["N", 0.867, 0.5876, 0.8699], ["N", 0.0442, 0.149, 0.6487], ["B", 0.6097, 0.433, 0.797], ["Zn", 0.8092, 0.8382, 0.5714], ["O", 0.4893, 0.3886, 0.5507], ["Zn", 0.633, 0.8831, 0.9104], ["Zn", 0.2602, 0.5661, 0.8144], ["O", 0.9748, 0.8944, 0.5973], ["Zn", 0.3798, 0.1068, 0.6818], ["N", 0.0637, 0.2295, 0.8737], ["N", 0.7237, 0.7782, 0.7473], ["B", 0.3634, 0.4392, 0.931], ["O", 0.846, 0.6653, 0.5622], ["O", 0.3796, 0.4282, 0.7123], ["B", 0.8222, 0.6936, 0.7357], ["N", 0.2424, 0.3069, 0.5899], ["N", 0.7618, 0.0613, 0.659], ["N", 0.5615, 0.9393, 0.7517], ["O", 0.0903, 0.4866, 0.8073], ["O", 0.0498, 0.5253, 0.4535], ["O", 0.8691, 0.8812, 0.5123], ["O", 0.3046, 0.5393, 0.9161], ["B", 0.6454, 0.5619, 0.9493], ["O", 0.9658, 0.9748, 0.4549], ["B", 0.3196, 0.3816, 0.4592], ["Zn", 0.3031, 0.1986, 0.551], ["Zn", 0.3449, 0.8824, 0.6065], ["O", 0.8935, 0.1077, 0.5095], ["O", 0.5778, 0.2448, 0.8806], ["N", 0.3727, 0.4062, 0.9748], ["O", 0.8971, 0.8626, 0.9885], ["B", 0.0673, 0.32, 0.9097], ["Zn", 0.7658, 0.9458, 0.7766], ["O", 0.5916, 0.14, 0.8192], ["N", 0.5515, 0.2443, 0.9504], ["N", 0.7243, 0.7593, 0.466], ["B", 0.9451, 0.1703, 0.8875], ["N", 0.3456, 0.1115, 0.5016], ["O", 0.8826, 0.3805, 0.4232], ["O", 0.0976, 0.0835, 0.5352], ["Zn", 0.014, 0.9098, 0.7398], ["N", 0.3257, 0.9131, 0.7637], ["Zn", 0.6131, 0.7089, 0.7888], ["O", 0.3985, 0.1624, 0.738], ["B", 0.6111, 0.3365, 0.7288], ["N", 0.8475, 0.2453, 0.8997], ["B", 0.3816, 0.9984, 0.5245], ["O", 0.661, 0.8563, 0.5292], ["B", 0.3808, 0.915, 0.9482], ["O", 0.7292, 0.2465, 0.4603], ["O", 0.5555, 0.3095, 0.6926], ["Zn", 0.5536, 0.1198, 0.7581], ["B", 0.212, 0.7943, 0.9563], ["O", 0.121, 0.1115, 0.9937], ["N", 0.345, 0.2601, 0.4425], ["O", 0.3651, 0.11, 0.8583], ["N", 0.9051, 0.0423, 0.7524], ["O", 0.092, 0.1549, 0.7818], ["O", 0.3738, 0.8845, 0.4209], ["B", 0.8249, 0.7081, 0.8826], ["Zn", 0.9309, 0.0147, 0.6448], ["N", 0.9358, 0.0278, 0.8939], ["O", 0.7446, 0.3862, 0.7992], ["N", 0.1209, 0.7805, 0.7593], ["Zn", 0.0844, 0.2418, 0.6036], ["B", 0.5046, 0.283, 0.9123], ["N", 0.6008, 0.6219, 0.432], ["O", 0.6091, 0.2107, 0.5319], ["Zn", 0.0453, 0.5775, 0.8678], ["B", 0.9855, 0.1428, 0.5358], ["B", 0.0545, 0.8095, 0.6164], ["Zn", 0.8156, 0.5495, 0.8161], ["B", 0.9688, 0.1401, 0.7722], ["B", 0.1235, 0.1095, 0.6755], ["O", 0.7279, 0.9697, 0.8311], ["O", 0.5512, 0.5863, 0.5855], ["N", 0.5661, 0.4348, 0.7539], ["B", 0.9833, 0.9037, 0.881], ["O", 0.746, 0.9846, 0.4726], ["B", 0.4309, 0.0346, 0.883], ["B", 0.4454, 0.4885, 0.5778], ["Zn", 0.1672, 0.0967, 0.482], ["O", 0.4838, 0.7907, 0.5677], ["O", 0.4156, 0.6876, 0.8694], ["O", 0.4613, 0.9163, 0.5092], ["N", 0.361, 0.2694, 0.6577], ["N", 0.7507, 0.0009, 0.9471], ["B", 0.6212, 0.8465, 0.7273], ["N", 0.1933, 0.6684, 0.8618], ["O", 0.5291, 0.7037, 0.5005], ["O", 0.9093, 0.3564, 0.9881], ["B", 0.1727, 0.7578, 0.4835], ["B", 0.7435, 0.8633, 0.4948], ["O", 0.6207, 0.6535, 0.9773], ["B", 0.6132, 0.6909, 0.4693], ["Zn", 0.7087, 0.1964, 0.9303], ["O", 0.582, 0.8063, 0.69], ["Zn", 0.0533, 0.6241, 0.7719], ["O", 0.1752, 0.8221, 0.6068], ["O", 0.4009, 0.3503, 0.9037], ["O", 0.4719, 0.7323, 0.6348], ["B", 0.2963, 0.654, 0.8954], ["Zn", 0.7999, 0.2648, 0.5186], ["O", 0.3495, 0.5555, 0.5554], ["B", 0.7166, 0.9735, 0.6367], ["O", 0.8766, 0.682, 0.698], ["Zn", 0.2068, 0.453, 0.5601], ["Zn", 0.6311, 0.1115, 0.4842], ["Zn", 0.9875, 0.6707, 0.5314], ["O", 0.0054, 0.7167, 0.6401], ["Zn", 0.0576, 0.3138, 0.8179], ["B", 0.4358, 0.4699, 0.7476], ["O", 0.9625, 0.8786, 0.6844], ["B", 0.4017, 0.7821, 0.8402], ["O", 0.7035, 0.7316, 0.8907], ["O", 0.7615, 0.5051, 0.954], ["O", 0.0799, 0.5106, 0.5238], ["O", 0.1001, 0.8926, 0.8661], ["Zn", 0.5764, 0.6031, 0.8712], ["B", 0.5071, 0.7024, 0.5962], ["B", 0.4312, 0.339, 0.6878], ["O", 0.2804, 0.753, 0.9245], ["O", 0.4904, 0.8489, 0.9559], ["O", 0.3201, 0.9938, 0.561], ["O", 0.9013, 0.2479, 0.7848], ["N", 0.7062, 0.2473, 0.743], ["B", 0.1126, 0.4772, 0.4857], ["O", 0.5707, 0.5214, 0.9209], ["O", 0.6266, 0.5563, 0.8169], ["B", 0.8425, 0.0142, 0.9209], ["N", 0.5504, 0.9916, 0.8749], ["B", 0.3377, 0.3365, 0.6222], ["B", 0.5979, 0.3318, 0.5424], ["O", 0.1017, 0.7417, 0.9673], ["O", 0.9615, 0.2427, 0.5584], ["Zn", 0.8525, 0.4271, 0.9014]]}, "structure_after_r2scan": {"lattice_angstrom": [[10.88, 0.0, 0.0], [0.0, 10.88, 0.0], [0.0, 0.0, 33.051]], "sites_fractional": [["Si", 0.0164, 0.0283, 0.4127], ["Si", 0.2382, 0.2169, 0.4051], ["Si", 0.987, 0.4785, 0.4103], ["Si", 0.2733, 0.7807, 0.4058], ["Si", 0.4698, 0.9895, 0.4052], ["Si", 0.7715, 0.2813, 0.4151], ["Si", 0.4941, 0.5177, 0.4143], ["Si", 0.7194, 0.7214, 0.4149], ["Si", 0.1311, 0.3736, 0.3706], ["Si", 0.3692, 0.1188, 0.3611], ["Si", 0.1142, 0.879, 0.3713], ["Si", 0.3745, 0.6289, 0.3684], ["Si", 0.6163, 0.3772, 0.3753], ["Si", 0.8712, 0.1325, 0.373], ["Si", 0.6289, 0.8763, 0.3736], ["Si", 0.8722, 0.6246, 0.3736], ["Si", 0.0, 0.2502, 0.3296], ["Si", 0.2405, 0.9908, 0.3261], ["Si", 0.9961, 0.7478, 0.3303], ["Si", 0.2499, 0.5013, 0.3287], ["Si", 0.5035, 0.2533, 0.329], ["Si", 0.7516, 0.0021, 0.3309], ["Si", 0.5035, 0.7546, 0.3291], ["Si", 0.7455, 0.498, 0.3311], ["Si", 0.125, 0.125, 0.288], ["Si", 0.375, 0.375, 0.288], ["Si", 0.125, 0.625, 0.288], ["Si", 0.375, 0.875, 0.288], ["Si", 0.625, 0.125, 0.288], ["Si", 0.875, 0.375, 0.288], ["Si", 0.625, 0.625, 0.288], ["Si", 0.875, 0.875, 0.288], ["Si", 0.0, 0.0, 0.2469], ["Si", 0.25, 0.25, 0.2469], ["Si", 0.0, 0.5, 0.2469], ["Si", 0.25, 0.75, 0.2469], ["Si", 0.5, 0.0, 0.2469], ["Si", 0.75, 0.25, 0.2469], ["Si", 0.5, 0.5, 0.2469], ["Si", 0.75, 0.75, 0.2469], ["Si", 0.125, 0.375, 0.2057], ["Si", 0.375, 0.125, 0.2057], ["Si", 0.125, 0.875, 0.2057], ["Si", 0.375, 0.625, 0.2057], ["Si", 0.625, 0.375, 0.2057], ["Si", 0.875, 0.125, 0.2057], ["Si", 0.625, 0.875, 0.2057], ["Si", 0.875, 0.625, 0.2057], ["Si", 0.0, 0.25, 0.1646], ["Si", 0.25, 0.0, 0.1646], ["Si", 0.0, 0.75, 0.1646], ["Si", 0.25, 0.5, 0.1646], ["Si", 0.5, 0.25, 0.1646], ["Si", 0.75, 0.0, 0.1646], ["Si", 0.5, 0.75, 0.1646], ["Si", 0.75, 0.5, 0.1646], ["Si", 0.125, 0.125, 0.1234], ["Si", 0.375, 0.375, 0.1234], ["Si", 0.125, 0.625, 0.1234], ["Si", 0.375, 0.875, 0.1234], ["Si", 0.625, 0.125, 0.1234], ["Si", 0.875, 0.375, 0.1234], ["Si", 0.625, 0.625, 0.1234], ["Si", 0.875, 0.875, 0.1234], ["Si", 0.9895, 0.0083, 0.0849], ["Si", 0.2581, 0.2442, 0.0825], ["Si", 0.0055, 0.4966, 0.0828], ["Si", 0.2534, 0.7476, 0.0846], ["Si", 0.5026, 0.0019, 0.08], ["Si", 0.7486, 0.246, 0.08], ["Si", 0.5025, 0.5017, 0.0801], ["Si", 0.7558, 0.7426, 0.0811], ["Si", 0.1276, 0.3666, 0.0423], ["Si", 0.3783, 0.1276, 0.037], ["Si", 0.1206, 0.8778, 0.0528], ["Si", 0.3792, 0.6431, 0.0383], ["Si", 0.6278, 0.3756, 0.0382], ["Si", 0.8793, 0.1261, 0.0366], ["Si", 0.6347, 0.8742, 0.0404], ["Si", 0.8865, 0.6163, 0.0392], ["Si", 0.0243, 0.2385, 0.9951], ["Si", 0.2185, 0.0062, 0.009], ["Si", 0.0036, 0.77, 0.007], ["Si", 0.2818, 0.4758, 0.0115], ["Si", 0.4762, 0.2838, 0.995], ["Si", 0.7875, 0.9631, 0.9987], ["Si", 0.5223, 0.7515, 0.9961], ["Si", 0.8017, 0.4539, 0.0007], ["O", 0.5302, 0.3461, 0.8257], ["O", 0.864, 0.6114, 0.766], ["O", 0.2056, 0.3956, 0.4807], ["O", 0.2303, 0.724, 0.4513], ["O", 0.2856, 0.8425, 0.8464], ["Zn", 0.7763, 0.1103, 0.7118], ["O", 0.361, 0.5189, 0.7782], ["Zn", 0.2454, 0.0799, 0.7601], ["O", 0.4213, 0.9297, 0.657], ["O", 0.3627, 0.9946, 0.9191], ["B", 0.4862, 0.8233, 0.6624], ["N", 0.4004, 0.4792, 0.4546], ["O", 0.0348, 0.4271, 0.9067], ["Zn", 0.4044, 0.5721, 0.5028], ["O", 0.4897, 0.083, 0.4459], ["O", 0.399, 0.4392, 0.6163], ["N", 0.1186, 0.7841, 0.5172], ["O", 0.0734, 0.2535, 0.9477], ["O", 0.1846, 0.0511, 0.7002], ["Zn", 0.1978, 0.1294, 0.8702], ["B", 0.6156, 0.0155, 0.8419], ["B", 0.4391, 0.8766, 0.7747], ["O", 0.8944, 0.7953, 0.8898], ["B", 0.9402, 0.7543, 0.675], ["N", 0.4628, 0.7864, 0.806], ["O", 0.6871, 0.8657, 0.6144], ["B", 0.2158, 0.8294, 0.7647], ["B", 0.5541, 0.2358, 0.8415], ["O", 0.7023, 0.3955, 0.5422], ["B", 0.774, 0.2803, 0.7763], ["Zn", 0.7134, 0.5558, 0.5633], ["B", 0.5341, 0.817, 0.5284], ["B", 0.3948, 0.1544, 0.4643], ["B", 0.1787, 0.7897, 0.8583], ["N", 0.267, 0.8934, 0.975], ["B", 0.876, 0.9869, 0.4862], ["Zn", 0.1234, 0.9159, 0.5563], ["N", 0.1325, 0.1236, 0.4281], ["N", 0.8567, 0.5764, 0.8711], ["N", 0.0328, 0.1469, 0.6491], ["B", 0.6014, 0.4216, 0.7988], ["Zn", 0.8057, 0.8311, 0.5715], ["O", 0.4852, 0.3798, 0.5527], ["Zn", 0.6214, 0.8711, 0.9099], ["Zn", 0.2465, 0.5516, 0.8168], ["O", 0.9691, 0.8911, 0.5977], ["Zn", 0.3722, 0.0987, 0.6828], ["N", 0.0523, 0.2186, 0.8746], ["N", 0.7149, 0.77, 0.7479], ["B", 0.3572, 0.4293, 0.9329], ["O", 0.8438, 0.6598, 0.5604], ["O", 0.3692, 0.4169, 0.7138], ["B", 0.8139, 0.6859, 0.7362], ["N", 0.2356, 0.3038, 0.5902], ["N", 0.7502, 0.0464, 0.6603], ["N", 0.5479, 0.9278, 0.7522], ["O", 0.0764, 0.4757, 0.8087], ["O", 0.0458, 0.5286, 0.4535], ["O", 0.8683, 0.8779, 0.5127], ["O", 0.2978, 0.5295, 0.9184], ["B", 0.6371, 0.554, 0.9499], ["O", 0.9654, 0.9698, 0.4549], ["B", 0.3176, 0.381, 0.4594], ["Zn", 0.3019, 0.1957, 0.5519], ["Zn", 0.3405, 0.8787, 0.6067], ["O", 0.8929, 0.1043, 0.5089], ["O", 0.5624, 0.2253, 0.8827], ["N", 0.3686, 0.3986, 0.9772], ["O", 0.8966, 0.8618, 0.9895], ["B", 0.0549, 0.3073, 0.9111], ["Zn", 0.76, 0.9353, 0.7774], ["O", 0.5852, 0.1299, 0.82], ["N", 0.5431, 0.2336, 0.9523], ["N", 0.7244, 0.7568, 0.4665], ["B", 0.9332, 0.1583, 0.8877], ["N", 0.3472, 0.11, 0.5023], ["O", 0.8826, 0.3801, 0.4244], ["O", 0.0966, 0.0837, 0.536], ["Zn", 0.0057, 0.9008, 0.7408], ["N", 0.3118, 0.9055, 0.7644], ["Zn", 0.6024, 0.699, 0.7892], ["O", 0.389, 0.1549, 0.7392], ["B", 0.6005, 0.3248, 0.7304], ["N", 0.8365, 0.2333, 0.9005], ["B", 0.3825, 0.9968, 0.5253], ["O", 0.6601, 0.8542, 0.5297], ["B", 0.3731, 0.9089, 0.9483], ["O", 0.7292, 0.2451, 0.4605], ["O", 0.5457, 0.2997, 0.6939], ["Zn", 0.5442, 0.1082, 0.7586], ["B", 0.2067, 0.7866, 0.9575], ["O", 0.1139, 0.1045, 0.9968], ["N", 0.3428, 0.2585, 0.4435], ["O", 0.3522, 0.0947, 0.8564], ["N", 0.8972, 0.0335, 0.7533], ["O", 0.0833, 0.1451, 0.783], ["O", 0.3715, 0.8855, 0.4211], ["B", 0.8127, 0.6954, 0.884], ["Zn", 0.9219, 0.0099, 0.6454], ["N", 0.9249, 0.0156, 0.894], ["O", 0.7362, 0.3765, 0.7999], ["N", 0.1081, 0.7705, 0.7625], ["Zn", 0.0785, 0.2378, 0.6039], ["B", 0.4932, 0.2689, 0.9145], ["N", 0.6007, 0.621, 0.4321], ["O", 0.6065, 0.2055, 0.532], ["Zn", 0.0344, 0.566, 0.8705], ["B", 0.9837, 0.1418, 0.5352], ["B", 0.0493, 0.8071, 0.617], ["Zn", 0.8076, 0.5393, 0.8168], ["B", 0.9603, 0.1312, 0.773], ["B", 0.1149, 0.1059, 0.675], ["O", 0.7188, 0.9564, 0.8316], ["O", 0.5476, 0.5809, 0.586], ["N", 0.5536, 0.4197, 0.7563], ["B", 0.9709, 0.8906, 0.8815], ["O", 0.7457, 0.9812, 0.4727], ["B", 0.4194, 0.0222, 0.8818], ["B", 0.4408, 0.4819, 0.5786], ["Zn", 0.1696, 0.0945, 0.4825], ["O", 0.4826, 0.7863, 0.568], ["O", 0.405, 0.6757, 0.8701], ["O", 0.4598, 0.9129, 0.5098], ["N", 0.3524, 0.2633, 0.6579], ["N", 0.741, 0.9898, 0.9477], ["B", 0.611, 0.8366, 0.7281], ["N", 0.1824, 0.6553, 0.8642], ["O", 0.5283, 0.7013, 0.5008], ["O", 0.9035, 0.3515, 0.9896], ["B", 0.1731, 0.7598, 0.4836], ["B", 0.7429, 0.8603, 0.4951], ["O", 0.6143, 0.648, 0.9774], ["B", 0.6128, 0.6888, 0.4695], ["Zn", 0.6976, 0.1816, 0.9307], ["O", 0.5718, 0.7951, 0.691], ["Zn", 0.0424, 0.6123, 0.7729], ["O", 0.1698, 0.822, 0.6074], ["O", 0.3898, 0.3372, 0.9064], ["O", 0.4618, 0.7262, 0.6347], ["B", 0.2877, 0.6434, 0.897], ["Zn", 0.799, 0.2656, 0.518], ["O", 0.3473, 0.5499, 0.5556], ["B", 0.7102, 0.9545, 0.6385], ["O", 0.8716, 0.677, 0.6989], ["Zn", 0.2023, 0.4495, 0.5597], ["Zn", 0.6322, 0.1087, 0.4841], ["Zn", 0.9834, 0.6742, 0.529], ["O", 0.0004, 0.7138, 0.6407], ["Zn", 0.045, 0.304, 0.8194], ["B", 0.4236, 0.4543, 0.75], ["O", 0.9565, 0.8739, 0.6852], ["B", 0.3886, 0.7683, 0.8402], ["O", 0.6912, 0.7178, 0.8919], ["O", 0.7531, 0.4972, 0.9546], ["O", 0.0792, 0.5129, 0.5235], ["O", 0.0857, 0.8771, 0.8654], ["Zn", 0.5644, 0.5883, 0.8717], ["B", 0.5024, 0.6969, 0.5964], ["B", 0.4214, 0.3298, 0.6888], ["O", 0.2743, 0.7437, 0.9259], ["O", 0.4835, 0.8438, 0.9566], ["O", 0.322, 0.9939, 0.5621], ["O", 0.8928, 0.2388, 0.7855], ["N", 0.6973, 0.2371, 0.7439], ["B", 0.1103, 0.4792, 0.4853], ["O", 0.56, 0.5113, 0.9225], ["O", 0.6182, 0.5466, 0.8176], ["B", 0.8323, 0.9996, 0.9211], ["N", 0.5385, 0.9775, 0.874], ["B", 0.3307, 0.3321, 0.6227], ["B", 0.5942, 0.326, 0.5428], ["O", 0.0967, 0.734, 0.9691], ["O", 0.9579, 0.2431, 0.557], ["Zn", 0.8412, 0.4148, 0.9018]]}, "definitions": "The barrier for holes is the channel's valence edge less the insulator's, and that for electrons is the insulator's conduction edge less the channel's. By our own rule, the glass's valence edge passes over one filled level for every 20 anions, which in oxides usually puts it 0.2 to 0.7 eV under the highest, and with nitrogen can put it further. Its conduction edge passes over up to as many empty levels that are spread over fewer than ten atoms.", "run_times": ["r²SCAN and HSE06 on the channel's crystal in our DFT code (8 atoms): 26 s on 16 vCPUs (Intel Xeon).", "melt, quench and vibrations of the glass with PET-MAD, 6 runs (145 atoms): 1,490 to 4,319 s each on 4 vCPUs (AMD EPYC, Intel Xeon).", "r²SCAN relaxation of the glass in our DFT code, 6 runs (145 atoms): 373 to 1,605 s each on 16 vCPUs (AMD EPYC, Intel Xeon).", "levels of the glass in our DFT code, once with HSE06 and twice with dielectric-dependent PBE0, 6 runs (145 atoms): 395 to 650 s each on 16 vCPUs (AMD EPYC, Intel Xeon).", "melt and quench of the insulator on the channel with PET-MAD, 10 runs (262 atoms): 1,441 to 2,461 s each on 16 vCPUs (AMD EPYC).", "r²SCAN relaxation of the stack in our DFT code, 10 runs (262 atoms): 162 to 548 s each on 16 vCPUs (AMD EPYC, Intel Xeon)."]}